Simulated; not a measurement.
{"material": "amorphous SiO₂/largely crystalline HfO₂ with an oxide layer of 50% Ga and 50% Ta", "family": "dipole layers between amorphous silica and largely crystalline hafnia", "design": {"dopant": "Ta", "codopant": "Ga", "share": 50}, "added_cations_1e14_per_cm2": {"Ga": 3.63, "Ta": 3.63}, "method": "Learned potentials made this structure. NEP89 quenched the two films, and PET-MAD relaxed them, and then, with every mass set to 25 u, melted the middle of the stack at 5000 K, held it at 3200 K for 4.5 ps, cooled it to 1400 K in 9 ps and then to 100 K, and relaxed it. r²SCAN at 500 eV (PAW, Γ point, dipole correction) then relaxed it for up to 12 steps, towards 0.12 eV/Å. Atoms tagged 0 stayed where the potentials put them, and those tagged 2 moved as one body. The undoped stacks' and crystalline oxides' values were calculated beforehand in the DFT code, with the same PAW files. A threshold shift is the vacuum step of a blank, which is the same stack with a layer of HfO₂, less this stack's.", "check_against_measurements": "This method missed its check: for six elements, differences between mean shifts were 0.32 V off, where 0.25 was allowed and predicting no change gives 0.44. That supports a large change's direction, and not its size. The other quantities are unchecked. No measured shift was compared for Ga.", "limits": "There is no silicon channel, gate metal or fixed charge, and the layer was put at the interface by hand. The potentials have no explicit long-range electrostatics. PET-MAD's energies favour large dipoles more than r²SCAN's do, so it probably exaggerates differences between layers. The slab's free faces can set its gap. The melt's height is fixed by an assumed volume for each oxide, which the added thickness mostly repeats.", "note": "This is one small glass. Its step scatters from glass to glass by 0.6 to 1.2 V, depending on the layer, so only the mean of many is a prediction. A state's shares are as the DFT code divides it among the atoms, and another division would give other shares.", "zero_of_the_shifts": "The blank only adds HfO₂ to HfO₂, which should shift nothing, yet its vacuum step lies 0.26 ± 0.05 V from that of the stack with no layer, for an unknown cause. So the zero of these shifts is unsure by about that much, and those from the blank were mostly more negative than the measured ones.", "threshold_shift_of_all_cells_V": {"mean": 0.022, "standard_error": 0.058, "cells": 127, "mean_from_the_stack_with_no_layer": 0.29}, "r2SCAN": {"vacuum_step_hafnia_less_silica_eV": -2.344, "slab_gap_eV": 3.438, "highest_filled_state_shares": {"O": 0.95, "Si": 0.03, "Hf": 0.0, "Ga": 0.01, "Ta": 0.01}, "lowest_empty_state_shares": {"O": 0.34, "Si": 0.0, "Hf": 0.17, "Ga": 0.0, "Ta": 0.49}, "threshold_shift_V": 1.547, "largest_force_left_eV_per_angstrom": 0.092, "dopants": {"Ga": {"effective_coordination_number": 3.75, "oxygen_bond_angstrom": 1.845, "share_of_its_oxygens_on_Si": 0.31, "share_of_its_oxygens_on_Hf": 0.31}, "Ta": {"effective_coordination_number": 5.11, "oxygen_bond_angstrom": 1.944, "share_of_its_oxygens_on_Si": 0.23, "share_of_its_oxygens_on_Hf": 0.64}}, "Si_O_Si_bridges": 44, "oxygens_on_one_Si": 8, "O_O_bonds": 0}, "structure_from_the_learned_potentials": {"cell_angstrom": [10.5, 10.5, 29.0], "elements": "O Si O O Si O O O Si O O O Si Si O O Si O O Si Si Si O O O O O O O Si Si O O Si O Si Si O Si O O O O O O O Si O O Si O Si O Si O Si O O O Si O O O Si O O Si Si O O O O O O Hf O O Hf O Hf O Hf O O Hf O O O O O O Hf O O Hf Hf O O Hf O Hf O O O O O O Hf Hf Hf O Hf O Hf Hf O Hf O O O O Hf O O O Hf Hf O O Hf O O O Hf O O Hf O O O Hf O O O O Ga O Ta Ta O Ta O O Ga O O Ga O O Ta O O O O O O Ga O", "tags": "111010011110011110000000011011011100110100001000111110100110100100001011222122221211212122112121111122112111112221121122112212211222121112221221111111111111111111111111", "positions_angstrom": [[10.07, 6.901, 11.517], [0.182, 8.313, 10.938], [5.939, 6.148, 9.022], [5.727, 4.44, 7.235], [3.938, 8.108, 11.474], [9.86, 3.636, 5.836], [4.069, 10.345, 7.574], [7.34, 7.84, 10.266], [0.638, 0.651, 11.82], [6.954, 3.968, 9.67], [5.37, 7.914, 12.172], [3.89, 1.062, 5.232], [5.192, 7.603, 6.02], [6.2, 1.041, 10.88], [0.745, 5.161, 9.938], [3.167, 5.835, 9.114], [1.607, 6.303, 9.198], [2.062, 2.992, 5.584], [9.553, 6.292, 5.994], [6.739, 4.906, 8.393], [4.602, 10.347, 6.029], [10.162, 10.208, 6.462], [0.714, 2.523, 7.772], [4.682, 3.587, 5.148], [3.867, 2.398, 7.49], [7.759, 7.936, 12.854], [2.141, 1.232, 12.163], [0.279, 1.008, 5.664], [9.001, 2.454, 9.114], [8.386, 8.556, 9.278], [3.622, 2.554, 5.871], [1.338, 7.776, 9.888], [4.837, 1.389, 11.736], [6.82, 8.458, 11.694], [6.201, 0.14, 6.196], [4.479, 6.776, 8.863], [10.408, 5.298, 11.327], [0.36, 1.216, 10.297], [4.22, 1.172, 8.516], [3.163, 1.033, 9.739], [7.399, 4.626, 5.26], [4.439, 8.884, 5.322], [8.222, 4.952, 7.707], [5.248, 6.187, 5.225], [5.683, 1.195, 9.298], [1.017, 6.368, 7.701], [5.783, 4.693, 5.643], [9.318, 7.638, 8.329], [4.364, 6.097, 14.132], [5.047, 5.694, 15.53], [3.476, 9.629, 11.661], [3.415, 0.703, 11.328], [0.746, 9.498, 11.901], [8.778, 4.847, 6.16], [6.696, 10.068, 11.337], [7.301, 9.563, 6.699], [8.658, 9.953, 5.92], [10.133, 1.185, 12.963], [10.238, 8.064, 16.783], [10.303, 7.266, 7.085], [7.43, 2.058, 11.218], [10.142, 0.188, 8.016], [4.367, 7.405, 7.39], [8.209, 3.19, 10.332], [7.586, 9.566, 8.302], [0.325, 8.695, 6.431], [10.347, 1.604, 8.783], [0.586, 2.57, 6.156], [9.152, 4.234, 11.188], [6.732, 8.081, 6.297], [9.491, 9.193, 10.259], [4.262, 7.98, 9.895], [8.762, 9.454, 21.838], [5.262, 6.732, 22.037], [1.763, 8.206, 23.423], [3.518, 7.998, 20.071], [3.504, 1.81, 23.847], [0.009, 0.369, 22.317], [5.256, 4.202, 21.841], [0.009, 5.618, 22.324], [5.162, 0.377, 18.273], [5.265, 8.205, 23.428], [3.473, 5.357, 20.188], [1.522, 2.752, 18.024], [7.01, 0.368, 22.324], [1.789, 0.169, 18.181], [7.008, 1.807, 23.852], [8.921, 0.055, 18.386], [0.012, 9.501, 23.79], [1.76, 6.731, 22.035], [10.12, 0.53, 16.082], [8.789, 4.105, 19.685], [1.759, 1.482, 22.031], [8.812, 5.781, 14.389], [8.756, 2.954, 23.428], [1.759, 9.226, 19.696], [3.45, 0.052, 20.146], [1.974, 5.285, 18.215], [7.142, 1.308, 18.53], [1.996, 7.719, 18.198], [1.757, 2.953, 23.424], [7.016, 9.501, 23.8], [7.013, 2.775, 19.978], [7.897, 8.444, 17.874], [3.512, 7.062, 23.847], [6.086, 2.812, 17.538], [3.656, 2.838, 19.472], [5.4, 3.951, 19.779], [0.018, 1.418, 18.589], [1.917, 4.236, 16.368], [0.009, 1.807, 23.848], [3.51, 5.618, 22.322], [8.761, 6.732, 22.036], [3.395, 1.414, 18.082], [1.728, 3.95, 19.765], [8.759, 1.484, 22.035], [0.158, 6.573, 18.133], [10.359, 8.079, 19.615], [3.514, 9.504, 23.798], [0.014, 7.059, 23.851], [8.67, 5.773, 18.364], [8.611, 9.072, 19.798], [5.268, 9.452, 21.842], [5.26, 1.48, 22.038], [7.047, 5.299, 20.199], [8.763, 8.205, 23.425], [7.01, 5.617, 22.325], [0.098, 5.329, 20.05], [0.035, 2.806, 20.081], [3.51, 0.368, 22.321], [7.0, 4.25, 23.802], [1.766, 9.453, 21.837], [1.788, 5.671, 14.928], [5.256, 2.956, 23.426], [6.977, 0.021, 20.155], [0.136, 0.107, 20.202], [5.149, 9.308, 19.707], [8.751, 4.204, 21.844], [7.014, 7.058, 23.852], [1.757, 4.202, 21.841], [6.871, 6.73, 18.41], [0.002, 4.25, 23.798], [3.505, 4.253, 23.799], [6.393, 6.554, 15.929], [3.279, 3.713, 13.418], [7.689, 7.166, 14.493], [8.498, 2.911, 15.041], [9.033, 9.453, 16.554], [3.58, 6.622, 18.604], [8.046, 8.858, 15.188], [2.65, 5.495, 13.316], [0.969, 4.934, 12.486], [2.919, 6.987, 12.077], [10.096, 1.718, 14.674], [5.024, 7.892, 18.142], [3.78, 5.706, 16.609], [4.222, 2.834, 14.638], [0.016, 4.992, 16.806], [5.557, 4.113, 15.296], [6.785, 2.419, 15.772], [3.285, 2.534, 16.25], [0.57, 3.234, 15.091], [8.845, 2.624, 18.222], [5.289, 5.418, 18.457], [7.392, 0.809, 16.498], [6.879, 7.956, 20.048], [9.636, 4.506, 15.237], [5.571, 1.62, 14.616]]}, "structure_after_r2SCAN": {"cell_angstrom": [10.5, 10.5, 29.0], "elements": "O Si O O Si O O O Si O O O Si Si O O Si O O Si Si Si O O O O O O O Si Si O O Si O Si Si O Si O O O O O O O Si O O Si O Si O Si O Si O O O Si O O O Si O O Si Si O O O O O O Hf O O Hf O Hf O Hf O O Hf O O O O O O Hf O O Hf Hf O O Hf O Hf O O O O O O Hf Hf Hf O Hf O Hf Hf O Hf O O O O Hf O O O Hf Hf O O Hf O O O Hf O O Hf O O O Hf O O O O Ga O Ta Ta O Ta O O Ga O O Ga O O Ta O O O O O O Ga O", "tags": "111010011110011110000000011011011100110100001000111110100110100100001011222122221211212122112121111122112111112221121122112212211222121112221221111111111111111111111111", "positions_angstrom": [[10.112, 6.927, 11.545], [0.194, 8.342, 10.938], [5.93, 6.138, 9.032], [5.727, 4.44, 7.235], [4.006, 8.182, 11.428], [9.86, 3.636, 5.836], [4.069, 10.345, 7.574], [7.35, 7.843, 10.245], [0.683, 0.69, 11.813], [6.986, 4.0, 9.69], [5.424, 7.981, 12.146], [3.89, 1.062, 5.232], [5.192, 7.603, 6.02], [6.217, 1.101, 10.852], [0.77, 5.186, 9.961], [3.165, 5.859, 9.145], [1.606, 6.33, 9.196], [2.062, 2.992, 5.584], [9.553, 6.292, 5.994], [6.739, 4.906, 8.393], [4.602, 10.347, 6.029], [10.162, 10.208, 6.462], [0.714, 2.523, 7.772], [4.682, 3.587, 5.148], [3.867, 2.398, 7.49], [7.854, 8.105, 12.788], [2.18, 1.276, 12.164], [0.279, 1.008, 5.664], [9.015, 2.469, 9.129], [8.4, 8.566, 9.267], [3.622, 2.554, 5.871], [1.336, 7.806, 9.877], [4.863, 1.454, 11.73], [6.858, 8.53, 11.642], [6.201, 0.14, 6.196], [4.479, 6.776, 8.863], [10.457, 5.325, 11.357], [0.381, 1.234, 10.296], [4.22, 1.172, 8.516], [3.169, 1.057, 9.74], [7.399, 4.626, 5.26], [4.439, 8.884, 5.322], [8.222, 4.952, 7.707], [5.248, 6.187, 5.225], [5.687, 1.242, 9.282], [1.017, 6.368, 7.701], [5.783, 4.693, 5.643], [9.318, 7.638, 8.329], [4.547, 6.179, 13.976], [5.326, 5.896, 15.352], [3.521, 9.685, 11.648], [3.446, 0.756, 11.319], [0.765, 9.537, 11.894], [8.778, 4.847, 6.16], [6.709, 10.12, 11.263], [7.301, 9.563, 6.699], [8.658, 9.953, 5.92], [10.226, 1.254, 12.99], [10.631, 8.299, 16.677], [10.303, 7.266, 7.085], [7.451, 2.099, 11.224], [10.142, 0.188, 8.016], [4.367, 7.405, 7.39], [8.244, 3.226, 10.344], [7.586, 9.566, 8.302], [0.325, 8.695, 6.431], [10.347, 1.604, 8.783], [0.586, 2.57, 6.156], [9.198, 4.256, 11.219], [6.732, 8.081, 6.297], [9.493, 9.205, 10.261], [4.302, 8.025, 9.856], [9.16, 9.645, 21.703], [5.66, 6.922, 21.902], [2.161, 8.396, 23.288], [3.91, 8.209, 19.946], [3.902, 2.001, 23.712], [0.407, 0.56, 22.182], [5.653, 4.393, 21.706], [0.407, 5.809, 22.189], [5.561, 0.603, 18.162], [5.662, 8.396, 23.293], [3.874, 5.577, 20.058], [1.926, 2.955, 17.894], [7.408, 0.558, 22.189], [2.197, 0.376, 18.056], [7.406, 1.998, 23.717], [9.287, 0.273, 18.288], [0.41, 9.692, 23.655], [2.158, 6.922, 21.9], [10.506, 0.809, 16.103], [9.192, 4.314, 19.543], [2.157, 1.672, 21.896], [9.153, 6.046, 14.416], [9.154, 3.145, 23.293], [2.144, 9.437, 19.558], [3.846, 0.259, 20.023], [2.367, 5.496, 18.11], [7.528, 1.525, 18.411], [2.383, 7.931, 18.077], [2.155, 3.144, 23.289], [7.413, 9.692, 23.665], [7.415, 2.978, 19.872], [8.263, 8.674, 17.739], [3.91, 7.252, 23.712], [6.468, 3.07, 17.454], [4.045, 3.06, 19.353], [5.808, 4.15, 19.621], [0.403, 1.616, 18.416], [2.307, 4.412, 16.276], [0.407, 1.997, 23.713], [3.908, 5.809, 22.187], [9.159, 6.923, 21.901], [3.789, 1.631, 17.96], [2.116, 4.151, 19.636], [9.157, 1.675, 21.9], [0.557, 6.786, 18.002], [10.75, 8.294, 19.493], [3.912, 9.694, 23.664], [0.411, 7.25, 23.716], [9.056, 6.018, 18.251], [9.002, 9.276, 19.67], [5.665, 9.643, 21.707], [5.658, 1.671, 21.903], [7.431, 5.5, 20.061], [9.161, 8.396, 23.29], [7.407, 5.808, 22.19], [0.492, 5.541, 19.931], [0.425, 3.018, 19.924], [3.907, 0.558, 22.186], [7.398, 4.44, 23.667], [2.164, 9.643, 21.702], [2.026, 5.871, 14.867], [5.654, 3.146, 23.292], [7.369, 0.224, 20.034], [0.534, 0.317, 20.061], [5.542, 9.52, 19.572], [9.149, 4.395, 21.709], [7.412, 7.248, 23.718], [2.155, 4.393, 21.706], [7.251, 6.947, 18.292], [0.4, 4.44, 23.663], [3.903, 4.443, 23.664], [6.644, 6.805, 15.73], [3.454, 3.811, 13.391], [7.977, 7.389, 14.417], [8.86, 3.174, 14.969], [9.415, 9.67, 16.441], [3.972, 6.831, 18.482], [8.476, 9.086, 15.044], [2.788, 5.581, 13.23], [1.042, 4.972, 12.515], [2.973, 7.064, 12.011], [10.407, 1.938, 14.63], [5.417, 8.117, 18.023], [4.116, 5.919, 16.488], [4.589, 3.01, 14.493], [0.394, 5.158, 16.756], [5.885, 4.328, 15.165], [7.142, 2.67, 15.664], [3.705, 2.723, 16.152], [0.941, 3.412, 15.024], [9.225, 2.848, 18.089], [5.677, 5.64, 18.316], [7.761, 1.054, 16.379], [7.276, 8.158, 19.924], [10.049, 4.746, 15.14], [5.977, 1.846, 14.475]]}, "run_times": ["melt and quench of 2 cells with the learned potential PET-MAD, 64 runs (168 atoms): 1,980 to 5,431 s each on 4 vCPUs (AMD EPYC, Intel Xeon).", "r²SCAN relaxation, 128 runs (168 atoms): 87 to 1,129 s each on 16 vCPUs (AMD EPYC, Intel Xeon).", "HSE06 single point, 4 runs (168 atoms): 411 to 964 s each on 16 vCPUs (AMD EPYC, Intel Xeon)."]}